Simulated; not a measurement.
{"step": "RhF* → Rh* + F*", "face": "MnP-type RhSi(011)", "about": "Part of a network of reactions for the thermal atomic layer deposition of RhSi on itself. The slab was cut from the crystal at rev-vdW-DF2's lattice (a = 5.570, b = 3.107, c = 6.393 Å), and is 7.0 Å thick, with its lowest 50% of atoms held and Si outermost. In rev-vdW-DF2 it had the lowest surface energy of 38 endings of 9 low-index faces that aren't polar, each in its smallest cell, at chemical potentials midway between those of the film's equilibria with its two neighbouring solids. In rev-vdW-DF2's tests of this slab with Cl, CO and an adatom, a finer k-mesh than the energies' moved an energy of adsorption by up to 0.02 eV (1.2%), and more held layers by 0.05 eV (3.8%), where the percentages are of those energies' mean size. The film is taken to be this form of the crystal, though it may grow in another, or be amorphous.", "method": "Plane-wave PAW DFT in our DFT code. rev-vdW-DF2 made the structures and vibrations, from starts that learned potentials proposed, and r²SCAN+rVV10, optB88-vdW and RPBE are single points on those structures. optB88-vdW is close kin to rev-vdW-DF2, so their agreement shows little, and RPBE has no dispersion, so it binds large fragments too weakly. A star marks what is adsorbed. Each fragment is alone in its cell on a clean face, where a film that grows is crowded and rough. Energies are electronic, with no zero-point energy unless they say so. The slab is Rh48Si48, with its lowest 48 atoms held, in a cell of 1.58 nm² by 22.5 Å, with a dipole correction. Its k-mesh is 2×2 shifted for structures and 2×2 shifted for energies, which are extrapolated from a Gaussian smearing of 0.2 eV. Each energy had a search for lower electronic states. rev-vdW-DF2's also tested for a magnet, and the other methods have spin only where it found one. Wavenumbers are with the slab held still, so by the reduced mass the stretch of a bond to one of its atoms is too low, by up to about half where that atom is much the lighter. Reactants and products are each at their lowest found, and apart, from runs that aren't among those timed here. Atoms count as bonded within 1.22 times the sum of their covalent radii plus 0.1 Å, and hollows of different stacking aren't told apart.", "search": "The learned potential PET-MAD began 18 scans and 40 guesses with the bonds half made, and refined the lowest, which it also tried at 24 other places. Another learned potential climbed from 32 copies of the lowest tops. DFT tried 2 of the lowest paths, and a lower one may exist. Moves between sites and conformers are taken to be faster than the step. One calculator jumped between all these structures, which is the likely cause of any warning on its trajectory's energy.", "known_errors": ["Against 15 barriers of small molecules on Ru, Rh, Ir and NiAl, derived from measurements (three are those of functionals that match molecular beams, one of them RPBE), the mean absolute error was 0.41 eV (46% of the mean size) in rev-vdW-DF2, 0.50 (55%) in r²SCAN+rVV10, 0.35 (39%) in optB88-vdW and 0.16 (18%) in RPBE. On average rev-vdW-DF2 put the 7 from the gas 0.56 eV (77%) too low, the 5 splittings on the surface 0.29 eV (31%) too low and the 3 recombinations 0.28 eV (22%) too high. In rev-vdW-DF2, 29 differences between them of over 0.2 eV (0.87 on average) were 58% off, and 86% had the right sign. So rev-vdW-DF2 missed our pass mark (0.2 eV and 25%, with differences under 50% off and 85% right in sign). RPBE met it. Trends between faces are barely tested. No measured case had a halogen, a precursor or a large ligand, or was on Mo or a silicide.", "In all 26 whole reactions that were checked against tabulated enthalpies (of metal halides, carbonyls and RuO₄), all four methods put the way from the gaseous precursor to the film too far uphill, by a mean 1.6 to 1.9 eV a molecule (47% to 57% of the mean size). Their spread doesn't show this error, and how it's shared among the steps is unknown.", "A random 162 steps were searched again on PET-MAD alone, about three times as hard and from another seed. In rev-vdW-DF2 its top was over 0.1 eV lower (about 14% of a typical barrier) in 24, and that much higher in 11. Only 10 of the lower ones were converged saddles that lead to the products, and those were at most 0.5 eV lower.", "As a test of the program alone, VASP made r²SCAN+rVV10 single points on the same structures for 1099 steps of smaller fragments without spin. Its barriers differed from our DFT code's by a mean 0.004 eV (0.6% of their mean size), and by at most 0.03."], "outcome": "The top is a saddle that was converged on DFT's forces, with a negative curvature along its mode. DFT relaxations from its two sides gave the structures before and after it. Those could stop at 0.05 eV/Å, so either may be a shelf and no true minimum. The Rh–F distance is already 2.47 Å in the minimum before this saddle, as such a bond is stretched in the reactant too.", "top_above_the_reactants_eV": {"rev-vdW-DF2": 0.23, "r²SCAN+rVV10": 0.28, "optB88-vdW": 0.19, "RPBE": 0.26, "range": "0.09 eV, 38% of their mean size (0.09 eV without RPBE)"}, "reaction_energy_eV": {"rev-vdW-DF2": -0.84, "r²SCAN+rVV10": -0.79, "optB88-vdW": -0.83, "RPBE": -0.67, "range": "0.17 eV, 22% of their mean size (0.05 eV without RPBE)", "signs": "agree"}, "rates": {"about": "By transition-state theory, at kT/h over the highest in free energy of the top and the two sides, with no tunnelling, diffusion or count of equivalent paths. Where two fragments meet, a constant is per site, and is to be multiplied by both coverages. The adsorbate's atoms vibrate harmonically on a rigid slab, with imaginary modes and those under 50 cm⁻¹ raised to that, which understates the entropy of what is loosely bound.", "°C": [200, 300, 400], "forward": {"rev-vdW-DF2_zero_point_change_to_the_top_eV": 0.0, "rev-vdW-DF2_prefactor_over_the_top_at_300_°C_per_s": "2.1e+12", "log10_rate_constant_per_s": {"rev-vdW-DF2": [10.0, 10.4, 10.7], "r²SCAN+rVV10": [9.4, 9.9, 10.3], "optB88-vdW": [10.3, 10.7, 10.9], "RPBE": [9.6, 10.1, 10.4], "range": [0.9, 0.8, 0.6], "range_without_RPBE": [0.9, 0.8, 0.6]}}, "backward": {"rev-vdW-DF2_zero_point_change_to_the_top_eV": -0.01, "rev-vdW-DF2_prefactor_over_the_top_at_300_°C_per_s": "3.5e+12", "log10_rate_constant_per_s": {"rev-vdW-DF2": [1.2, 3.2, 4.6], "r²SCAN+rVV10": [1.3, 3.2, 4.6], "optB88-vdW": [1.7, 3.6, 5.0], "RPBE": [2.8, 4.5, 5.7], "range": [1.6, 1.3, 1.1], "range_without_RPBE": [0.5, 0.4, 0.4]}}}, "in_rev-vdW-DF2": {"apart": {"RhF*": "Rh to 2 Rh and 2 Si; F to 1 Si", "Rh*": "Rh to 4 Rh and 2 Si", "F*": "F to 1 Si"}, "along_the_path": {"before": {"eV_against_the_top_on_the_structures_mesh": -0.19, "parting_Rh1–F2_Å": 2.47, "bonded": "Rh to 2 Rh and 2 Si; F to 1 Si"}, "top": {"eV_against_the_top_on_the_structures_mesh": 0.0, "parting_Rh1–F2_Å": 2.8, "bonded": "Rh to 2 Rh and 2 Si; F to 1 Si"}, "after": {"eV_against_the_top_on_the_structures_mesh": -1.13, "parting_Rh1–F2_Å": 4.48, "bonded": "Rh to 4 Rh and 2 Si; F to 1 Si"}}, "at_the_top": {"bonds_to_the_slab_Å": {"Rh1–Si(s)": [2.16, 2.97], "Rh1–Rh(s)": [2.52, 3.06], "F2–Si(s)": [1.65]}, "bader_charge_e": -1.28, "bader_charges_e": {"Rh1": -0.41, "F2": -0.87}, "work_function_eV": {"clean": 4.84, "with_it": 4.84}, "d_band_centre_of_the_bonded_atoms_when_clean_eV": -2.06, "largest_move_of_a_slab_atom_Å": 0.31, "wavenumbers_cm-1": "44i 119 129 147 209 575", "structure_Å": "Rh1 0.00 0.00 1.44; F2 -1.27 -2.46 1.88; Rh(s) -0.74 -0.40 -0.94; Rh(s) 0.89 2.21 -0.49; Si(s) 1.80 0.04 0.23; Si(s) -0.96 -2.56 0.27"}}, "doubts": ["Some of these results are doubtful; see the notes after them."], "notes_on_the_results": {"doubts": ["RhF* is 0.32 eV higher in rev-vdW-DF2 in the lowest pose found with no bond past the usual limit."]}, "run_times": ["a search for a fragment's poses with the learned potential PET-MAD (98 atoms): 190 s on 16 vCPUs (Intel Xeon).", "a search for a step's saddles with the learned potential PET-MAD (98 atoms): 853 s on 16 vCPUs (AMD EPYC).", "rev-vdW-DF2 search for a saddle and its ends in our DFT code, with the learned potential PET-MAD choosing the steps, 4 runs (98 atoms): 183 to 1,848 s each on 16 vCPUs (AMD EPYC, Intel Xeon).", "rev-vdW-DF2 relaxation of a slab in our DFT code (96 atoms): 34 s on 16 vCPUs (AMD EPYC).", "rev-vdW-DF2 single point on a slab in our DFT code, with a search for lower electronic states, 3 runs (96 to 98 atoms): 20 to 634 s each on 16 vCPUs (AMD EPYC, Intel Xeon).", "r²SCAN+rVV10 single point on a slab in our DFT code, with a search for lower electronic states, 2 runs (96 to 98 atoms): 98 to 154 s each on 16 vCPUs (AMD EPYC).", "optB88-vdW single point on a slab in our DFT code, with a search for lower electronic states, 2 runs (96 to 98 atoms): 34 to 49 s each on 16 vCPUs (AMD EPYC, Intel Xeon).", "RPBE single point on a slab in our DFT code, with a search for lower electronic states, 2 runs (96 to 98 atoms): 19 to 31 s each on 16 vCPUs (AMD EPYC).", "searches for saddles and their ends with a learned potential, and not DFT (98 atoms): 9 s on one shared H100.", "rev-vdW-DF2 force constants of an adsorbate by finite differences in our DFT code (98 atoms): 528 s on 16 vCPUs (Intel Xeon)."]}